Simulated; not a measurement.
{"formula": "Ni12SnSb3", "space_group": "P4/mmm", "property": "Mössbauer parameters", "of": {"nucleus": "119Sn"}, "method": {"name": "r²SCAN", "program": "dft", "known_error": "In our tests its isomer shifts missed 27 measured ones by 0.12 mm/s on average, and its splittings were typically a quarter off, and too large for tin(II)."}, "notes": ["The parameters are for atoms at rest. Velocities are for the γ ray of 23.87 keV. The splitting has the sign of eQVzz, for the excited level's tabulated quadrupole moment Q of −132 mb (Stone, IAEA, INDC(NDS)-0833, 2021).", "The isomer shift is against CaSnO₃ or SnO₂, from the density at the nucleus by a straight line that is fitted to the measured shifts of 27 sites. How well it ranks similar crystals hasn't been tested.", "Spin–orbit coupling is left out, which can move the gradients at and beside Sn and Sb. In our tests it moved some heavy elements' by next to nothing, and Bi's in Bi₂Se₃ by over half."], "structure": {"cell": {"a": 3.69, "c": 14.761}, "sites": [["Ni", "1a", 0, 0, 0], ["Ni", "1b", 0, 0, 0.5], ["Ni", "2g", 0, 0, 0.2513], ["Ni", "4i", 0, 0.5, 0.126], ["Ni", "4i", 0, 0.5, 0.3751], ["Sn", "1c", 0.5, 0.5, 0], ["Sb", "1d", 0.5, 0.5, 0.5], ["Sb", "2h", 0.5, 0.5, 0.2493]], "relaxed_in": "r²SCAN", "starting_structure": "a calculated one from the Alexandria database"}, "values": {"sites": {"Sn": {"isomer_shift_mm_per_s": 1.37, "quadrupole_splitting_mm_per_s": 0.02, "Vzz_1e21_V_per_m2": -0.27, "asymmetry": 0, "Vzz_axis": "along c"}}}, "ground_state": {"method": "r²SCAN", "program": "dft", "energy_above_hull_meV_per_atom": 27, "magnetic_order": "none"}, "notes_on_the_results": {"notes": ["By Löwdin's projections, Sn's valence shell holds 1.47 s and 3.06 p electrons, of which the p orbital along the axis of Vzz holds 1.03 electrons, and the two across it 1.01 each on average. These counts move charge from anions to cations, so they compare only between sites with like neighbours, and to about 0.03 electron. In our tests an imbalance of under 0.2 electron followed the gradient poorly. In a few test crystals an s electron was worth about +3.6 mm/s of shift, and a p electron −0.4."]}, "run_times": {"this_property": ["r²SCAN single point with electric field gradients (16 atoms, 864 k-points): 36 s on 16 vCPUs (Intel Xeon).", "r²SCAN single point with electric field gradients (16 atoms, 484 k-points): 94 s on 4 vCPUs (Intel Xeon).", "r²SCAN single point (16 atoms, 1,014 k-points): 74 s on 16 vCPUs (Intel Xeon).", "Together these used 36 vCPU-minutes."]}}